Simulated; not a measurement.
{"formula": "CsU2O6", "space_group": "Imma", "property": "orbital make-up of the electronic states", "method": {"name": "r²SCAN+U (U = 1 eV on uranium), with Löwdin's projections of the states", "program": "dft", "known_error": "We haven't tested it with a U on an f shell, and without a U another choice of orbitals often changes a share by 10 to 60% of itself, and typically moves a centre by 0.1 eV, or by 0.3 for an early metal's d and 0.7 for a metal's p."}, "notes": ["The DFT code projects the states on free atoms' orbitals, made orthogonal by Löwdin's method, and our own script averages over energy, so counts and shares are approximate.", "A shell's centre is the mean energy of the middle 80% of its filled states, over all its element's atoms, and its marks are the means around their 10% and 90% points. Its count includes its share of the bonds, so a formally empty shell has one too.", "What a shell has below the lowest energy that is counted, as in the 2s bands of N, O and F, is left out, so its count can be short.", "Energies are from the valence-band top, and states are counted down to −12 eV, or −17 for Cs 5p. A shell may have gaps between its marks, so its centre is a mean and needn't be a level. Weight in a distant band can pull a mark far out, and the centre too.", "The U lowers the filled states of the shell that it acts on and raises the empty ones, so these figures depend on its size.", "In reality the 5f states of U are much changed by spin–orbit coupling and by correlation, which are left out, so their figures are only a rough guide.", "The shares of the highest filled and the lowest empty state are means over any states that are degenerate with them. Those within 0.3 eV can differ, since a flatter band nearby can outweigh that state.", "Most metals' empty p shells aren't projected on, so their neighbours' counts and shares take in part of that weight.", "The empty d shell of Cs isn't projected on, so the other atoms' shares take in part of that weight.", "The d shell of U is wide enough to take in part of the neighbours' states, so its weight in the filled states can be too high.", "These states are calculated without spin–orbit coupling, which would split Cs 5p.", "The remaining notes are on the crystal's structure and ground state.", "The ground state's moments on uranium are the spins alone, without the orbital moments that spin–orbit coupling brings. The real moments on uranium, and their order, may be quite different, or they may vanish.", "In our tests on UO₂, CeO₂ and CeF₃, the gap in r²SCAN+U was about 1 to 3 eV too narrow (against the measured gaps in Chen and Kaltsoyannis, J. Phys. Chem. C 126, 11426, 2022; Lukens et al., Chemical Science, 2023; and Itoh et al., Journal of Luminescence, 2009).", "With spin–orbit coupling a gap in r²SCAN+U is usually too narrow, so it needn't be nearer the real one than the gap without.", "r²SCAN+U can choose the wrong magnetic order, or give one to a crystal that really has none.", "With a U, an order of the f orbitals can distort a crystal far more than it really does."], "caution": "The crystal's structure or ground state is in some doubt; see the notes after the results.", "values": {"filled_shells": {"Cs 5p": {"electrons_per_atom": 6.0, "centre_eV": -7.79, "lower_mark_eV": -7.9, "upper_mark_eV": -7.7}, "U 6d": {"electrons_per_atom": 1.6, "centre_eV": -3.99, "lower_mark_eV": -4.9, "upper_mark_eV": -2.7}, "U 5f": {"electrons_per_atom": 2.4, "centre_eV": -2.22, "lower_mark_eV": -3.7, "upper_mark_eV": 0.0}, "O 2p": {"electrons_per_atom": 4.6, "centre_eV": -2.91, "lower_mark_eV": -4.5, "upper_mark_eV": -1.4}}, "shares_within_0.3_eV_of_the_valence_band_top_percent": {"U 5f": 99}, "shares_within_0.3_eV_of_the_conduction_band_bottom_percent": {"U 5f": 99}, "shares_of_the_highest_filled_state_percent": {"U 5f": 99}, "shares_of_the_lowest_empty_state_percent": {"U 5f": 99}}, "structure": {"cell": {"a": 7.88, "b": 7.985, "c": 11.211}, "sites": [["Cs", "4e", 0, 0.25, 0.6226], ["U", "4a", 0, 0, 0], ["U", "4c", 0.25, 0.25, 0.25], ["O", "4e", 0, 0.25, 0.318], ["O", "4e", 0, 0.25, 0.9383], ["O", "16j", 0.1863, 0.0556, 0.1228]], "relaxed_in": "r²SCAN+U (U = 1 eV on uranium)", "starting_structure": "a calculated one from the Materials Project"}, "ground_state": {"method": "r²SCAN+U", "program": "dft", "energy_above_hull_meV_per_atom": 0, "magnetic_order": "antiferromagnetic"}, "notes_on_the_results": {"notes": ["The highest energy at which Cs 5p holds most of the states is −7.70 eV, and the next band begins 2.40 eV above that.", "The remaining notes are on the crystal's structure and ground state.", "The crystal's relaxation began in space group Fd-3m with 18 atoms in the primitive cell, and didn't keep that symmetry.", "The electrons with a U may settle in several states, and this is the lowest that a search found in this cell."]}, "run_times": {"this_property": ["r²SCAN+U single point with density of states (18 atoms, 5×5×5 k-mesh, 10×10×10 k-mesh for the density of states, spin-polarised): 3.0 min on 16 vCPUs (Intel Xeon)."]}}